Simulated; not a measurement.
{"step": "CH2NH* → CHNH* + H*", "face": "η₂-CuAl(001)", "about": "Part of a network of reactions for the thermal atomic layer deposition of CuAl on itself. The slab was cut from the crystal at rev-vdW-DF2's lattice (a = 12.064, b = 4.085, c = 6.914 Å), and is 11.3 Å thick, with its lowest 70% of atoms held and Al and Cu outermost. That cell is monoclinic, with β = 124.9°. In rev-vdW-DF2 it had the lowest surface energy of 43 endings of 6 low-index faces that aren't polar, each in its smallest cell, at chemical potentials midway between those of the film's equilibria with its two neighbouring solids. In rev-vdW-DF2's tests of this slab with Cl, CO and an adatom, a finer k-mesh than the energies' moved an energy of adsorption by up to 0.02 eV (1.6%), a wider cell (where the site was the same) by 0.01 eV (1.1%), and more held layers by 0.05 eV (3.6%), where the percentages are of those energies' mean size. The film is taken to be this form of the crystal, though it may grow in another, or be amorphous.", "method": "Plane-wave PAW DFT in our DFT code. rev-vdW-DF2 made the structures and vibrations, from starts that learned potentials proposed, and r²SCAN+rVV10, optB88-vdW and RPBE are single points on those structures. optB88-vdW is close kin to rev-vdW-DF2, so their agreement shows little, and RPBE has no dispersion, so it binds large fragments too weakly. A star marks what is adsorbed. Each fragment is alone in its cell on a clean face, where a film that grows is crowded and rough. Energies are electronic, with no zero-point energy unless they say so. The slab is Al60Cu55, with its lowest 80 atoms held, in a cell of 1.23 nm² by 27.5 Å, with a dipole correction. Its k-mesh is 2×2 shifted for structures and 3×3 shifted for energies, which are extrapolated from a Gaussian smearing of 0.2 eV. Each energy had a search for lower electronic states. rev-vdW-DF2's also tested for a magnet, and the other methods have spin only where it found one. Wavenumbers are with the slab held still, so by the reduced mass the stretch of a bond to one of its atoms is too low, by up to about half where that atom is much the lighter. Reactants and products are each at their lowest found, and apart, from runs that aren't among those timed here. Free molecules and solids were relaxed in rev-vdW-DF2 too, in cells and meshes of their own, and each method has one cutoff for them and the slab. Atoms count as bonded within 1.22 times the sum of their covalent radii plus 0.1 Å, and hollows of different stacking aren't told apart.", "search": "The learned potential PET-MAD began 18 scans and 40 guesses with the bonds half made, and refined the lowest, which it also tried at 24 other places. Another learned potential climbed from 32 copies of the lowest tops. DFT tried 2 of the lowest paths, and a lower one may exist. Moves between sites and conformers are taken to be faster than the step. One calculator jumped between all these structures, which is the likely cause of any warning on its trajectory's energy.", "known_errors": ["Against 15 barriers of small molecules on Ru, Rh, Ir and NiAl, derived from measurements (three are those of functionals that match molecular beams, one of them RPBE), the mean absolute error was 0.41 eV (46% of the mean size) in rev-vdW-DF2, 0.50 (55%) in r²SCAN+rVV10, 0.35 (39%) in optB88-vdW and 0.16 (18%) in RPBE. On average rev-vdW-DF2 put the 7 from the gas 0.56 eV (77%) too low, the 5 splittings on the surface 0.29 eV (31%) too low and the 3 recombinations 0.28 eV (22%) too high. In rev-vdW-DF2, 29 differences between them of over 0.2 eV (0.87 on average) were 58% off, and 86% had the right sign. So rev-vdW-DF2 missed our pass mark (0.2 eV and 25%, with differences under 50% off and 85% right in sign). RPBE met it. Trends between faces are barely tested. No measured case had a halogen, a precursor or a large ligand, or was on Mo or a silicide.", "A random 162 steps were searched again on PET-MAD alone, about three times as hard and from another seed. In rev-vdW-DF2 its top was over 0.1 eV lower (about 14% of a typical barrier) in 24, and that much higher in 11. Only 10 of the lower ones were converged saddles that lead to the products, and those were at most 0.5 eV lower.", "As a test of the program alone, VASP made r²SCAN+rVV10 single points on the same structures for 1099 steps of smaller fragments without spin. Its barriers differed from our DFT code's by a mean 0.004 eV (0.6% of their mean size), and by at most 0.03."], "outcome": "The top is a saddle that was converged on DFT's forces, with a negative curvature along its mode. DFT relaxations from its two sides gave the structures before and after it. Those could stop at 0.05 eV/Å, so either may be a shelf and no true minimum.", "top_above_the_reactants_eV": {"rev-vdW-DF2": 0.7, "r²SCAN+rVV10": 0.71, "optB88-vdW": 0.7, "RPBE": 0.69, "range": "0.02 eV, 3% of their mean size (0.01 eV without RPBE)"}, "top_above_the_free_molecule_eV": {"rev-vdW-DF2": -1.48, "r²SCAN+rVV10": -1.49, "optB88-vdW": -1.59, "RPBE": -0.81, "range": "0.78 eV, 58% of their mean size (0.11 eV without RPBE)", "signs": "agree"}, "reaction_energy_eV": {"rev-vdW-DF2": 0.48, "r²SCAN+rVV10": 0.47, "optB88-vdW": 0.43, "RPBE": 0.41, "range": "0.07 eV, 16% of their mean size (0.05 eV without RPBE)", "signs": "agree"}, "rates": {"about": "By transition-state theory, at kT/h over the highest in free energy of the top and the two sides, with no tunnelling, diffusion or count of equivalent paths. Where two fragments meet, a constant is per site, and is to be multiplied by both coverages. The adsorbate's atoms vibrate harmonically on a rigid slab, with imaginary modes and those under 50 cm⁻¹ raised to that, which understates the entropy of what is loosely bound.", "°C": [200, 300, 400], "forward": {"rev-vdW-DF2_zero_point_change_to_the_top_eV": -0.16, "rev-vdW-DF2_prefactor_over_the_top_at_300_°C_per_s": "1.0e+13", "log10_rate_constant_per_s": {"rev-vdW-DF2": [7.1, 8.2, 9.0], "r²SCAN+rVV10": [7.0, 8.1, 8.9], "optB88-vdW": [7.1, 8.2, 9.0], "RPBE": [7.3, 8.4, 9.1], "range": [0.3, 0.3, 0.2], "range_without_RPBE": [0.1, 0.1, 0.1]}}, "backward": {"rev-vdW-DF2_zero_point_change_to_the_top_eV": -0.03, "rev-vdW-DF2_prefactor_over_the_top_at_300_°C_per_s": "3.3e+12", "log10_rate_constant_per_s": {"rev-vdW-DF2": [10.4, 10.8, 11.1], "r²SCAN+rVV10": [10.2, 10.6, 10.9], "optB88-vdW": [9.9, 10.4, 10.7], "RPBE": [9.8, 10.3, 10.6], "range": [0.6, 0.5, 0.5], "range_without_RPBE": [0.5, 0.4, 0.4]}}, "from_the_gas": {"about": "Of an ideal gas that is trapped at every collision, and then either leaves or takes this step, on 15 sites a nm².", "collisions_per_site_and_s_at_10_Pa": [15000.0, 14000.0, 13000.0], "log10_chance_per_collision": {"rev-vdW-DF2": [0.0, 0.0, 0.0], "r²SCAN+rVV10": [0.0, 0.0, 0.0], "optB88-vdW": [0.0, 0.0, 0.0], "RPBE": [0.0, 0.0, 0.0], "range": [0.0, 0.0, 0.0], "range_without_RPBE": [0.0, 0.0, 0.0]}}}, "in_rev-vdW-DF2": {"apart": {"CH2NH*": "C to 1 Al; N to 2 Al", "CHNH*": "C to 1 Al; N to 1 Al", "H*": "H to 1 Al"}, "along_the_path": {"before": {"eV_against_the_top_on_the_structures_mesh": -0.4, "parting_C1–H2_Å": 1.12, "bonded": "C to 1 Al; N to 1 Al"}, "top": {"eV_against_the_top_on_the_structures_mesh": 0.0, "parting_C1–H2_Å": 1.69, "bonded": "C to 1 Al; H to 1 Al; N to 1 Al"}, "after": {"eV_against_the_top_on_the_structures_mesh": -0.2, "parting_C1–H2_Å": 2.88, "bonded": "C to 1 Al; H to 1 Al; N to 1 Al"}}, "at_the_top": {"bonds_to_the_slab_Å": {"C1–Al(s)": [2.04], "H2–Al(s)": [1.73], "N4–Al(s)": [1.92]}, "own_bonds_Å": {"C1–H3": 1.1, "C1–N4": 1.34, "N4–H5": 1.03}, "bader_charge_e": -1.57, "bader_charges_e": {"C1": -0.04, "H2": -0.52, "H3": 0.03, "N4": -1.39, "H5": 0.35}, "work_function_eV": {"clean": 4.09, "with_it": 3.92}, "largest_move_of_a_slab_atom_Å": 0.46, "wavenumbers_cm-1": "622i 171 278 387 413 530 598 748 879 1155 1228 1352 1398 2955 3345", "structure_Å": "C1 0.00 0.00 1.83; H2 -1.67 0.05 1.55; H3 -0.17 0.44 2.83; N4 0.45 -1.27 1.84; H5 0.37 -1.76 2.74; Al(s) 0.39 1.12 0.17; Al(s) -2.71 -0.32 0.23; Al(s) 0.65 -2.29 0.22"}}, "notes": ["No barrier was sought between the gas and its adsorbed state."], "run_times": ["a search for a fragment's poses with the learned potential PET-MAD (120 atoms): 367 s on 16 vCPUs (Intel Xeon).", "a search for a step's saddles with the learned potential PET-MAD (120 atoms): 2,063 s on 16 vCPUs (Intel Xeon).", "rev-vdW-DF2 search for a saddle and its ends in our DFT code, with the learned potential PET-MAD choosing the steps (120 atoms): 1,033 s on 16 vCPUs (Intel Xeon).", "rev-vdW-DF2 relaxation of a slab in our DFT code (115 atoms): 109 s on 16 vCPUs (Intel Xeon).", "rev-vdW-DF2 single point on a slab in our DFT code, with a search for lower electronic states, 3 runs (115 to 120 atoms): 61 to 696 s each on 16 vCPUs (AMD EPYC, Intel Xeon).", "r²SCAN+rVV10 single point on a slab in our DFT code, with a search for lower electronic states, 2 runs (115 to 120 atoms): 171 to 225 s each on 16 vCPUs (AMD EPYC).", "optB88-vdW single point on a slab in our DFT code, with a search for lower electronic states, 2 runs (115 to 120 atoms): 68 to 266 s each on 16 vCPUs (AMD EPYC, Intel Xeon).", "RPBE single point on a slab in our DFT code, with a search for lower electronic states, 2 runs (115 to 120 atoms): 43 to 103 s each on 16 vCPUs (AMD EPYC, Intel Xeon).", "searches for saddles and their ends with a learned potential, and not DFT (120 atoms): 21 s on one shared H100.", "rev-vdW-DF2 force constants of an adsorbate by finite differences in our DFT code (120 atoms): 810 s on 16 vCPUs (Intel Xeon)."]}